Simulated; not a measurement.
{"formula": "CdTcCl6", "space_group": "P-31m", "property": "relaxed structure and formation energy", "method": {"name": "r²SCAN+rVV10", "program": "dft", "known_error": "On crystals of molecules or chains in our tests, it missed measured formation enthalpies by 0.07 eV per atom and volumes by 3% on average. Its competing phases and elements may have used any of our builds. Put on one zero, their energies agreed within 0.13 meV per atom in nine of ten, but about one magnetic run in fifty ended in another state."}, "notes": ["The hull is built from a list of measured and predicted phases of these elements, in the same method. Most of those were relaxed by a learned potential and then loosely by DFT, which in a few left the potential's cell as it was.", "In our tests the cohesive energies of 22 transition metals missed by 0.4 eV per atom on average, and a compound carries its elements' errors in proportion.", "The density takes Tc's mass number as 98.", "The formation energy is relative to hcp Cd, hcp Tc and Cl₂ molecules.", "Our list of phases has no other structure of this formula, so none was compared.", "Technetium has no stable isotope, so this crystal is radioactive.", "Its gap is called direct or indirect in the zone of the magnetic cell, which is twice as large as the crystal's primitive cell and folds its bands.", "Without a U, the gap in r²SCAN+rVV10 of a compound with moments on an open d shell can be several times too narrow.", "r²SCAN+rVV10 can choose the wrong magnetic order, or give one to a crystal that really has none."], "structure": {"cell": {"a": 6.15, "c": 6.42}, "sites": [["Cd", "1a", 0, 0, 0], ["Tc", "1b", 0, 0, 0.5], ["Cl", "6k", 0.311, 0, 0.2814]], "relaxed_in": "r²SCAN+rVV10", "before_relaxation": {"source": "a calculated one from the Alexandria database", "space_group": "C2/m", "cell": {"a": 7.913, "b": 11.079, "c": 6.556, "beta": 107.97}, "sites": [["Cd", "2a", 0, 0, 0], ["Tc", "2c", 0, 0, 0.5], ["Cl", "4i", 0.2545, 0, 0.378], ["Cl", "8j", 0.1282, 0.1501, 0.7635]]}}, "values": {"formation_energy_eV_per_atom": -1.142, "energy_above_hull_meV_per_atom": 43, "cohesive_energy_eV_per_atom": 3.12, "band_gap_eV": 1.84, "gap_is_direct": true, "least_direct_gap_eV": 1.84, "density_g_per_cm3": 3.34, "volume_Å3_per_atom": 26.29, "magnetic_order": "antiferromagnetic", "kind_of_order_is_decided_in_this_method": true, "net_moment_μB_per_formula_unit": 0.0, "dimensions_of_bonding": 1, "is_polar": false, "nearest_neighbours_Å": {"Tc–Cl": 2.37, "Cd–Cl": 2.63}, "neighbours": {"Cd": "6 Cl at 2.63 Å [CdCl₆ octahedron, angles 78 to 102°]", "Tc": "6 Cl at 2.37 Å [TcCl₆ octahedron]", "Cl": "1 Tc at 2.37 Å and 1 Cd at 2.63 Å (Tc–Cl–Cd 80°)"}, "shortest_distances_of_other_pairs_Å": {"Cd–Tc": 3.21}, "lowest_mixture_of_other_formulas": [{"formula": "TcCl4", "space_group": "Pbca", "share_of_atoms": 0.625, "formation_energy_eV_per_atom": -1.039, "structure_is_from": "the Materials Project"}, {"formula": "CdCl2", "space_group": "R-3m", "share_of_atoms": 0.375, "formation_energy_eV_per_atom": -1.429, "structure_is_from": "the Materials Project"}], "energy_above_that_mixture_meV_per_atom": 43}, "notes_on_the_results": {"notes": ["DFT reaches this structure both by itself and after a learned potential has taken the relaxation's first steps. No distortion of lower symmetry was looked for, except any that an order of spins or orbitals brings, so the crystal may be unstable against one.", "The crystal's relaxation began in space group C2/m with 8 atoms in the primitive cell, and ended within 0.03 Å of the higher symmetry of space group P-31m.", "Through its 6 Cl, Cd shares faces with 2 Tc. Through its 6 Cl, Tc shares faces with 2 Cd.", "The strongest bonds, judged by their lengths, form chains, and the shortest contact between those is Cl–Cl at 3.64 Å."]}, "run_times": {"relaxation_and_ground_state": ["The learned potential PET-MAD, first guess at the structure, which DFT may not use (8 atoms): 14 s on 4 vCPUs (AMD EPYC).", "r²SCAN+rVV10 single point, 8 runs: from 8 s (8 atoms, 45 k-points, light settings) to 22 s (16 atoms, 24 k-points, spin-polarised, light settings) on 4 vCPUs (Intel Xeon), summing to 1.7 min.", "r²SCAN+rVV10 single point, 5 runs (spin-polarised, light settings): from 6 s (16 atoms, 24 k-points) to 15 s (16 atoms, 48 k-points) on 16 vCPUs (Intel Xeon), summing to 48 s.", "r²SCAN+rVV10 relaxation, 8 runs (spin-polarised): from 6 s (8 atoms, 45 k-points, 2 steps) to 23 s (16 atoms, 24 k-points, 7 steps) on 16 vCPUs (Intel Xeon), summing to 1.7 min.", "r²SCAN+rVV10 single point with band energies, 3 runs (16 atoms, 96 k-points, spin-polarised): from 15 s (bands at 49 k-points) to 27 s (bands at 80 k-points) on 16 vCPUs, summing to 65 s.", "Together these used 65 vCPU-minutes."]}}